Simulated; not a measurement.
{"formula": "Sc6CO2N2", "space_group": "C2/m", "property": "Bader charges", "method": {"name": "r²SCAN, with Bader's analysis of the density", "program": "our DFT code", "known_error": "In our tests on over 100 crystals, our DFT code's and VASP's mean charges of an element differed by 0.01 e in the median, and by about 0.3 e at most, in perchlorates, where our DFT code's match a calculation with all the electrons."}, "notes": ["A Bader charge is not an oxidation state: in a salt it's usually smaller, and in an alloy it also counts how the atoms share the space.", "Our own script averages the atoms' charges, and gives any maximum of the density on a bond between two like atoms of a non-metal or metalloid to those atoms.", "Electrons between the atoms, as in an electride, count as an atom's unless the density has a maximum there."], "values": {"mean_charges_e": {"Sc": 1.65, "C": -2.25, "O": -1.54, "N": -1.97}, "mean_basin_volumes_Å3": {"Sc": 10.4, "C": 16.4, "O": 13.1, "N": 14.3}, "electrons_outside_the_atoms_per_formula_unit": 0.63}, "structure": {"cell": {"a": 5.544, "b": 9.63, "c": 5.532, "beta": 109.49}, "sites": [["Sc", "4i", 0.2477, 0, 0.7646], ["Sc", "8j", 0.2404, 0.1721, 0.2389], ["C", "2a", 0, 0, 0], ["O", "4h", 0, 0.1667, 0.5], ["N", "4g", 0, 0.333, 0]], "relaxed_in": "r²SCAN", "starting_structure": "a calculated one from the Alexandria database"}, "ground_state": {"method": "r²SCAN", "program": "our DFT code", "energy_above_hull_meV_per_atom": 13, "magnetic_order": "none"}, "notes_on_the_results": {"notes": ["The density has maxima away from the nuclei, whose 0.63 electrons per formula unit belong to no atom.", "The basins leave out 4% of the cell, where the density is under 0.001 electrons per bohr³ or belongs to no atom."]}, "run_times": {"this_property": ["Our DFT code, r²SCAN single point with Bader charges (11 atoms, 600 k-points): 13 s on 16 vCPUs (AMD EPYC)."]}}